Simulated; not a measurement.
{"formula": "Nb6NiRu", "space_group": "I4/mmm", "property": "orbital make-up of the electronic states", "method": {"name": "r²SCAN, with Löwdin's projections of the states", "program": "our DFT code", "known_error": "In our tests on 61 crystals, our DFT code and VASP agreed within 0.05 eV on a centre and 1 point on a share nine times in ten, but another choice of orbitals often changes a share by 10 to 60% of itself, and typically moves a centre by 0.1 eV, or by 0.3 for an early metal's d and 0.7 for a metal's p."}, "notes": ["Our DFT code projects the states on free atoms' orbitals, made orthogonal by Löwdin's method, and our own script averages over energy, so counts and shares are approximate.", "A shell's centre is the mean energy of the middle 80% of its filled states, over all its element's atoms, and its marks are the means around their 10% and 90% points. Its count includes its share of the bonds, so a formally empty shell has one too.", "Energies are from the Fermi level, and states are counted down to −12 eV, or −17 for Nb 4d. A shell may have gaps between its marks, so its centre is a mean and needn't be a level. Weight in a distant band can pull a mark far out, and the centre too.", "Densities of states are of both spins, and are converged to about 5%, except beside narrow peaks and in dips. Those at the Fermi level are averaged over about 0.1 eV, so beside a steep edge they take in its tail.", "The rest of the states lies in shells that aren't named, such as most elements' outer s, or in no orbital, as between the atoms. Most metals' empty p shells aren't projected on, so their neighbours' counts and shares take in part of that weight."], "structure": {"cell": {"a": 4.572, "c": 12.696}, "sites": [["Nb", "4e", 0, 0, 0.2494], ["Nb", "8g", 0, 0.5, 0.1213], ["Ni", "2a", 0, 0, 0], ["Ru", "2b", 0, 0, 0.5]], "relaxed_in": "r²SCAN", "starting_structure": "a calculated one from the Alexandria database"}, "values": {"filled_shells": {"Nb 4d": {"electrons_per_atom": 4.2, "centre_eV": -2.24, "lower_mark_eV": -4.1, "upper_mark_eV": -0.6}, "Ni 3d": {"electrons_per_atom": 8.8, "centre_eV": -2.23, "lower_mark_eV": -3.4, "upper_mark_eV": -0.9}, "Ru 4d": {"electrons_per_atom": 7.3, "centre_eV": -3.04, "lower_mark_eV": -4.3, "upper_mark_eV": -1.1}}, "states_at_the_fermi_level_per_eV_per_atom": 1.11, "mean_states_per_eV_per_atom_in_ranges_from_the_fermi_level": {"−1.5 to 0 eV": 1.07, "−0.3 to 0 eV": 0.77, "0 to 0.3 eV": 1.13, "0 to 1.5 eV": 1.01}, "shares_at_the_fermi_level_percent": {"Nb 4d": 69, "Ni 3d": 13, "Ru 4d": 8, "the rest": 10}, "states_at_the_fermi_level_per_eV_per_atom_of_its_element": {"Nb 4d": 1.02, "Ni 3d": 1.17, "Ru 4d": 0.74}}, "ground_state": {"method": "r²SCAN", "program": "our DFT code", "energy_above_hull_meV_per_atom": 102, "magnetic_order": "none"}, "notes_on_the_results": {"notes": ["Within 1.5 eV of the Fermi level the density of states, per eV and atom and averaged over about 0.1 eV, is highest (1.55) at −1.15 eV. Within 1.5 eV of the Fermi level it is lowest (0.57) at −0.35 eV."]}, "run_times": {"this_property": ["Our DFT code, r²SCAN single point with density of states (8 atoms, 8×8×8 k-mesh, 15×15×15 k-mesh for the density of states): 20 s on 16 vCPUs (Intel Xeon)."]}}